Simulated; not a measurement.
{"formula": "C4H16Cd2O15S", "space_group": "C2/c", "property": "effective masses", "method": {"name": "r²SCAN+rVV10 without spin–orbit coupling or phonons, as the bare bands' conductivity masses, averaged over each edge's carriers at 300 K", "program": "The DFT code and BoltzTraP2 26.3.1", "known_error": "We have no test on bands as narrow as its holes', whose masses depend strongly on the functional, and whose real carriers often hop as small polarons, while in our tests the electrons' masses of 12 semiconductors were 8% off HSE06's."}, "notes": ["The layers lie in the ab plane.", "A carrier's mass is the harmonic mean over directions.", "The distance to the next band is the least at one k-point, among the states within 0.1 eV of the edge.", "A density-of-states mass gives the effective density of states at 300 K, and can lie under the conductivity mass where a band isn't parabolic.", "Coordinates of k are in the reciprocal axes of the conventional cell.", "The remaining notes are on the crystal's structure and ground state.", "The gap in r²SCAN+rVV10 is typically 20 to 30% too narrow, by our tests."], "caution": "The crystal's structure or ground state is in some doubt; see the notes after the results.", "structure": {"cell": {"a": 12.927, "b": 8.439, "c": 13.576, "beta": 106.58}, "sites": [["Cd", "8f", 0.2252, 0.1163, 0.1712], ["H", "8f", 0.053, 0.3471, 0.2373], ["H", "8f", 0.0406, 0.2033, 0.5069], ["H", "8f", 0.0656, 0.4416, 0.8354], ["H", "8f", 0.078, 0.2554, 0.8496], ["H", "8f", 0.1128, -0.009, 0.4512], ["H", "8f", 0.1573, 0.272, 0.4773], ["H", "8f", 0.1354, 0.3392, 0.0013], ["H", "8f", 0.1526, 0.4298, 0.1053], ["C", "8f", 0.1285, 0.1913, 0.5272], ["C", "8f", 0.1752, 0.2452, 0.6368], ["O", "4e", 0, 0.4206, 0.25], ["O", "8f", 0.023, 0.077, 0.8428], ["O", "8f", 0.0939, 0.1278, 0.2545], ["O", "8f", 0.1149, 0.3574, 0.8722], ["O", "8f", 0.1602, 0.0327, 0.5163], ["O", "8f", 0.143, 0.3233, 0.0748], ["O", "8f", 0.1583, 0.3858, 0.6592], ["O", "8f", 0.2305, 0.1504, 0.7031], ["S", "4e", 0, 0.0249, 0.25]], "relaxed_in": "r²SCAN+rVV10", "starting_structure": "a measured one from the Crystallography Open Database"}, "values": {"electron_mass_mₑ": 0.86, "electron_masses_by_direction_mₑ": {"at 9° from the normal to the ab plane": 0.69, "at 9° from a": 0.93, "along b": 1.0}, "electron_mass_within_layers_mₑ": 0.98, "electron_density_of_states_mass_mₑ": 0.85, "effective_density_of_conduction_states_at_300_K_per_cm3": 2e+19, "conduction_bottom_at": "Γ", "distance_to_the_next_conduction_band_eV": 0.47, "hole_mass_mₑ": 16, "hole_masses_by_direction_mₑ": {"along b": 8.7, "normal to the ab plane": 20, "along a": 38}, "hole_mass_within_layers_mₑ": 14, "hole_density_of_states_mass_mₑ": 13, "effective_density_of_valence_states_at_300_K_per_cm3": 1.2e+21, "valence_top_at": "zone-boundary point k = (1, 0, 0)", "distance_to_the_next_valence_band_eV": 0.0}, "ground_state": {"method": "r²SCAN+rVV10", "program": "dft", "energy_above_hull_meV_per_atom": 72, "magnetic_order": "none"}, "notes_on_the_results": {"notes": ["The remaining notes are on the crystal's structure and ground state.", "The crystal's relaxation moved far from the starting structure.", "Its volume ends 7% smaller than in the measured structure from which it began. The calculation leaves out thermal and zero-point expansion."]}, "run_times": {"this_property": ["r²SCAN+rVV10 single point with band energies, 6 runs (76 atoms, 18 k-points): from 17 s (bands at 19 k-points) to 1.9 min (bands at 320 k-points) on 16 vCPUs (AMD EPYC), summing to 6.8 min.", "BoltzTraP2, band interpolation and Boltzmann transport (76 atoms, 12 bands, 438 irreducible k-points): 15 s on 4 vCPUs (Intel Xeon).", "Together these used 1.8 vCPU-hours."]}}